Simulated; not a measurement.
{"formula": "Ba3YbRu2O9", "space_group": "P6_3/mmc", "property": "electric field gradients and quadrupole couplings", "method": {"name": "r²SCAN", "program": "dft", "known_error": "In our tests on 74 crystals, none a known magnet or with a U, 83 quadrupole couplings lay typically 10% from the measured ones, but small ones can be far off, and in four salts with nearly degenerate d orbitals Fe's Mössbauer splittings were mostly 1.6 to 3 times too large."}, "notes": ["The gradients are for atoms at rest. Vzz is the tensor's principal value of largest size. A coupling is the size of eQVzz/h, for the isotope's tabulated quadrupole moment Q (Stone, IAEA, INDC(NDS)-0833, 2021). A site's number counts its element's sites in the structure's order.", "Spin–orbit coupling is left out, which can move the gradients at and beside Yb. In our tests it moved some heavy elements' by next to nothing, and Bi's in Bi₂Se₃ by over half.", "The remaining notes are on the crystal's structure and ground state.", "r²SCAN binds trivalent Yb too weakly, by about 0.6 eV for each Yb atom beyond its usual error, and divalent YbCl₂ by 0.4, in our tests against measurement. It also puts Yb's filled 4f levels too high, which narrows the gap of a compound of divalent Yb or closes it.", "r²SCAN can give a metal moments that are too large, or that the real one lacks, and can choose the wrong order."], "caution": "Some of these results are doubtful; see the notes after them.", "structure": {"cell": {"a": 5.893, "c": 14.365}, "sites": [["Ba", "2b", 0, 0, 0.25], ["Ba", "4f", "1/3", "2/3", 0.0967], ["Yb", "2a", 0, 0, 0], ["Ru", "4f", "1/3", "2/3", 0.6604], ["O", "6h", 0.5116, 0.0232, 0.25], ["O", "12k", 0.1748, 0.3496, 0.5875]], "relaxed_in": "r²SCAN", "starting_structure": "a measured one from the Crystallography Open Database"}, "values": {"sites": {"Ba1": {"Vzz_1e21_V_per_m2": 1.9, "asymmetry": 0.0, "isotope": "137Ba", "quadrupole_coupling_size_MHz": 10.8, "highest_NQR_line_MHz": 5.42}, "Ba2": {"Vzz_1e21_V_per_m2": 0.88, "asymmetry": 0.0, "isotope": "137Ba", "quadrupole_coupling_size_MHz": 5.01, "highest_NQR_line_MHz": 2.51}, "Yb": {"Vzz_1e21_V_per_m2": null}, "Ru": {"Vzz_1e21_V_per_m2": -8.76, "asymmetry": 0.0, "isotope": "101Ru", "quadrupole_coupling_size_MHz": 97.4, "highest_NQR_line_MHz": 29.2}, "O1": {"Vzz_1e21_V_per_m2": -5.83, "asymmetry": 0.0, "Vzz_axis": "at right angles to c", "isotope": "17O", "quadrupole_coupling_size_MHz": 3.61, "highest_NQR_line_MHz": 1.08}, "O2": {"Vzz_1e21_V_per_m2": 5.59, "asymmetry": 0.28, "Vzz_axis": "towards a neighbouring Ru", "isotope": "17O", "quadrupole_coupling_size_MHz": 3.46, "highest_NQR_line_MHz": 1.02}}}, "ground_state": {"method": "r²SCAN", "program": "dft", "energy_above_hull_meV_per_atom": 0, "magnetic_order": "ferrimagnetic", "kind_of_order_is_decided_in_this_method": false}, "notes_on_the_results": {"notes": ["In 10²¹ V/m², Vzz comes out as −0.71 (asymmetry 0.00) at Yb. That isn't given as a value, since the f shell may be partly filled, and this calculation can't be relied on for which of its orbitals are filled.", "By Löwdin's projections, O1's p orbital along the axis of Vzz holds 1.73 electrons, and the two across it 1.60 each on average; O2's p orbital along the axis of Vzz holds 1.55 electrons, and the two across it 1.69 each on average. These counts move charge from anions to cations, so they compare only between sites with like neighbours, and to about 0.03 electron. In our tests an imbalance of under 0.2 electron followed the gradient poorly.", "At Ba1, Ba2 and Ru, a coarser mesh of k-points may change the gradient by up to a quarter, or by 0.04 × 10²¹ V/m² where it is small.", "The gradients are those of the magnetic state, whose order, uneven filling of the orbitals or slight distortion can give a site a gradient or an asymmetry that the structure's symmetry forbids. Where it makes a site's atoms differ, the largest is given. Vzz runs from −5.83 to −5.52 at O1, from +1.73 to +1.90 at Ba1, from +0.84 to +0.88 at Ba2 and from −8.76 to −7.51 at Ru. An NQR line leaves out the hyperfine field of that order, which would split it.", "The remaining notes are on the crystal's structure and ground state.", "The magnetic order is undecided, since the lowest states are too close to rank with confidence.", "With an open 4f shell on Yb, the crystal may really have a gap: in our tests r²SCAN left none in NaYbS₂, to which HSE06 gave 2.2 eV.", "The ground state leaves out spin–orbit coupling, which is strong on Ru, and can change or remove the moments, and with them the order and any gap.", "A further run with spin–orbit coupling ended with markedly other moments than the ground state's, which may or may not be the coupling's doing."]}, "run_times": {"this_property": ["r²SCAN single point with electric field gradients, 2 runs (30 atoms, spin-polarised): 3.5 min (144 k-points) and 5.4 min (243 k-points) on 16 vCPUs (AMD EPYC).", "r²SCAN single point (30 atoms, 400 k-points, spin-polarised): 6.4 min on 16 vCPUs (AMD EPYC).", "Together these used 4.1 vCPU-hours."]}}